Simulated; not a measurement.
{"formula": "NaLiTe", "space_group": "Pnma", "property": "orbital make-up of the electronic states", "method": {"name": "r²SCAN+rVV10, with Löwdin's projections of the states", "program": "our DFT code", "known_error": "In our tests on 61 crystals, our DFT code and VASP agreed within 0.05 eV on a centre and 1 point on a share nine times in ten, but another choice of orbitals often changes a share by 10 to 60% of itself, and typically moves a centre by 0.1 eV, or by 0.3 for an early metal's d and 0.7 for a metal's p."}, "notes": ["Our DFT code projects the states on free atoms' orbitals, made orthogonal by Löwdin's method, and our own script averages over energy, so counts and shares are approximate.", "A shell's centre is the mean energy of the middle 80% of its filled states, over all its element's atoms, and its marks are the means around their 10% and 90% points. Its count includes its share of the bonds, so a formally empty shell has one too.", "Energies are from the valence-band top, and states are counted down to −17 eV. A shell may have gaps between its marks, so its centre is a mean and needn't be a level. Weight in a distant band can pull a mark far out, and the centre too.", "The shares of the highest filled and the lowest empty state are means over any states that are degenerate with them. Those within 0.3 eV can differ, since a flatter band nearby can outweigh that state.", "These states are calculated without spin–orbit coupling, which would split Te 5p.", "The remaining notes are on the crystal's structure and ground state.", "The gap in r²SCAN+rVV10 is typically 20 to 30% too narrow, by our tests.", "With spin–orbit coupling a gap in r²SCAN+rVV10 is usually too narrow, so it needn't be nearer the real one than the gap without."], "caution": "Some of these results are doubtful; see the notes after them.", "structure": {"cell": {"a": 7.641, "b": 4.565, "c": 8.29}, "sites": [["Na", "4c", 0.0151, 0.25, 0.1855], ["Li", "4c", 0.1428, 0.25, 0.5711], ["Te", "4c", 0.2738, 0.25, 0.8921]], "relaxed_in": "r²SCAN+rVV10", "starting_structure": "a measured one from the Crystallography Open Database"}, "values": {"filled_shells": {"Te 5s": {"electrons_per_atom": 1.8, "centre_eV": -9.81, "lower_mark_eV": -10.1, "upper_mark_eV": -9.4}, "Te 5p": {"electrons_per_atom": 5.3, "centre_eV": -1.36, "lower_mark_eV": -2.5, "upper_mark_eV": -0.5}}, "shares_within_0.3_eV_of_the_valence_band_top_percent": {"Te 5p": 98, "the rest": 2}, "shares_within_0.3_eV_of_the_conduction_band_bottom_percent": {"Te 5s": 9, "Te 5p": 3, "the rest": 88}, "shares_of_the_highest_filled_state_percent": {"Te 5p": 99, "the rest": 1}, "shares_of_the_lowest_empty_state_percent": {"Te 5s": 37, "the rest": 62}}, "ground_state": {"method": "r²SCAN+rVV10", "program": "our DFT code", "energy_above_hull_meV_per_atom": 0, "magnetic_order": "none"}, "notes_on_the_results": {"notes": ["The rest of the states lies in shells that aren't named, such as most elements' outer s, or in no orbital, as between the atoms. At the conduction-band bottom it is so large that the named shells are a poor description. Most metals' empty p shells aren't projected on, so their neighbours' counts and shares take in part of that weight."]}, "run_times": {"this_property": ["Our DFT code, r²SCAN+rVV10 single point with density of states (12 atoms, 72 k-points, 672-point k-mesh for the density of states): 19 s on 16 vCPUs (AMD EPYC)."]}}